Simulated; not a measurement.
{"property": "capture of carriers at a defect's level", "host": "wurtzite AlN", "formula": "AlN", "space_group": "P6_3mc", "defect": "C on a site of N next to Sc on a site of Al", "symbol": "C_N–Sc_Al", "level": "(+1/0)", "series": ["Capture at the levels of C_N–Sc_Al in wurtzite AlN", "Capture at the (+1/0) level of C_N in wurtzite AlN, alone and with a neighbouring defect", "Capture at the (+1/0) level of Sc_Al in wurtzite AlN, alone and with a neighbouring defect"], "method": "Every value is calculated by DFT, and not measured, in our plane-wave PAW DFT code. Each is under its method's name: the screened hybrid HSE06; DD-r²SCAN, which is r²SCAN with a share of 1/ε∞ = 0.236 of unscreened exact exchange; the middle-range hybrid HISS; or plain r²SCAN, whose gap is too narrow. The cell has 160 sites, on r²SCAN's lattice, with one mean-value k-point and smooth cutoffs centred on 480 eV (HSE06 and HISS) and 510 eV (DD-r²SCAN and r²SCAN). Each charge's start came from a search of many sites, shapes and spins in r²SCAN and HSE06, on an earlier build. HSE06 relaxed those starts. To find two states that a downhill path joins, one charge's structure is then given the other charge and relaxed. Each method relaxed both states at those spins, and followed each along the line through the minima, with closed shells kept unpolarised. Lower electronic states were searched for at both minima's structures, and not at the other points. The points take a looser SCF tolerance than the default, which moved a test's energy by under 0.2 meV. Where the carrier leaves its orbital on the defect, the difference of the two curves is extended as a straight line. Levels have Kumagai and Oba's correction (Phys. Rev. B 89, 195205), and count from that method's own band edges. The ions beyond the cell are added, as a second vibration that a point charge displaces, to the relaxation energies, Huang–Rhys factors, light, barriers and cross-sections. Cross-sections follow Alkauskas, Yan and Van de Walle (Phys. Rev. B 90, 075202), on each method's anharmonic curves. All take HSE06's electron–phonon coupling with the bands within 26 meV of the edge, uncorrected for the cell's charge, and a point charge's Sommerfeld factor at HSE06's harmonic mean mass. That analysis is by our own code. There is no spin–orbit coupling, dispersion term, vibrational entropy or narrowing of the gap by vibrations.", "lab_check": {"result": "This kind missed most of the marks that were set before it was compared with measurements. Only its levels passed. The figures are HSE06's, mostly for Si, Ge and GaN, and no gate oxide or silicon nitride was checked.", "levels": "Passed in HSE06 and DD-r²SCAN, and missed in the other two. 55 of 57 were found, and missed by 0.13 eV on average (10% of the gap), and by up to 0.67. DD-r²SCAN's missed by 0.13, HISS's by 0.18 and r²SCAN's by 0.28. Differences within a host missed by 0.14 eV, which is 90% of their mean size, though those over 0.2 eV had the right sign in 93% of pairs. The only three in oxides (Ga₂O₃ and ZnO) were all about 0.4 eV too shallow (34 to 71% of their depth). HSE06's gaps of GaN and AlN are 8% too narrow, and the other hybrids' 5 to 16% too wide. Oxides' gaps may be further off.", "relaxation_energies": "Missed. 20 were too large by 0.17 eV on average (53% of the measured mean), as an offset and not a factor, and the other hybrids' were larger still. In GaN about 0.07 eV of that comes from how the measured ones are defined. Changes within a host were good to 28%, and those over 0.1 eV had the right sign in 96% of pairs. Ten phonon energies were 37% too low, largely as they leave out the ions beyond the cell.", "light": "Missed. All 16 energies were too low, by 0.45 eV on average (17%; DD-r²SCAN's missed by 12% and HISS's by 11%) and by up to 1.3 in ZnO, though changes over 0.2 eV within a host all had the right sign. Ten widths in GaN were within 11% on average, but their order was unreliable.", "cross_sections": "Missed badly. 30 of 44 got a value. The 16 that release under three times their relaxation energy were off by a median factor of 10, and by up to 10⁵. The other 14 were off by a median factor of about 6,000, and by up to 10¹⁰ or more, nearly all too low, as were all 7 at attractive centres.", "barriers": "Missed. The cross-sections' own had a value for only 11, which missed by 0.02 eV on average, or as much as their size. Of the 16 classical barriers on the curves, 8 were under 0.1 eV, and the rest were 0.12 to 2.3 eV. So a high barrier or a small cross-section here doesn't show that the real capture is slow."}, "known_error": "A random sample, of 69 levels of 25 defects, was repeated in HSE06 in a cell about twice as large, at one k-point. In gaps over 2 eV the levels moved by 0.3% of the gap on average, the relaxation energies by 1.5% of their mean and the barriers by 5% of theirs. In narrower gaps those were 1.3%, 7% and 27%, the last mostly in a few cases. Cross-sections typically moved under twofold, but at worst by over 10⁵ (in Ge). By the later, fuller set of those repeats, about one in nine distances between the minima, and one in seven Huang–Rhys factors, moved by 10% or more. Searching 26 crossings in all coordinates changed their barriers by about 20% of their mean, and lowered 5 by over 0.1 eV. In a small cell, VASP's HSE06 repeated 172 sums of the two relaxation energies to 0.3% of their mean in the wider gaps, and to 0.5% in the narrower. In one more it ended in another electronic state, and was 55% higher. A barrier that rests on an extended curve is rough. Searching 61 defects again, with three times the random moves, found a lower state at 7 of their 183 stable charges (4%).", "definitions": "Q is the mass-weighted distance along the straight line from the higher charge's minimum (x = 0) to the lower's (x = 1). A charge's relaxation energy is its energy at the other's structure above its own minimum. Its phonon energy is from the cell's curvature along Q about that minimum, and its Huang–Rhys factor counts the phonons in its relaxation. A barrier on the curves is the least classical energy at which the two states meet, with the carrier at its band's edge. Tunnelling or a crossing off the line can make a real activation energy far lower, and a repulsive centre's field adds to it. Marcus's is (released − λ)²/4λ, for the mean relaxation energy λ, where the two are within twofold. A capture is inverted if it releases more than the final charge's relaxation energy. Light's energies are vertical ones, between the level and that band's edge. They're given where they lie in the gap and both charges keep the carrier on the defect, and don't show that it glows. A width is at half height, for a Gaussian. It takes one vibration along the line for all those in the cell, and so is narrower than they would give wherever soft and stiff ones both take part. A cross-section is for direct capture by many phonons alone, into one final structure, and is the coefficient over √(3kT/m), with the density-of-states mass. It leaves out capture through excited or hydrogen-like states, other vibrations, Auger capture and light, so a real one can be far larger. The carrier is taken to be in its band, though many oxides trap holes by themselves. A host's atom between the sites, with an empty site beside it, has sometimes just swung aside by about 1 Å, with its bonds whole. A small v is a vacancy.", "notes_with_values_in_HSE06_unless_they_name_another_method": ["Some of these results are doubtful; see the notes after them."], "band_gap_eV": {"HSE06": 5.59, "DD-r²SCAN": 6.65, "HISS": 6.62, "r²SCAN": 4.91}, "level_above_valence_band_eV": {"HSE06": 0.44, "DD-r²SCAN": 0.91, "HISS": 0.84, "r²SCAN": -0.01}, "distance_between_the_minima_u½Å": {"HSE06": 1.33, "DD-r²SCAN": 1.43, "HISS": 1.56, "r²SCAN": 1.1}, "longest_move_of_an_atom_Å": {"HSE06": 0.13, "DD-r²SCAN": 0.14, "HISS": 0.17, "r²SCAN": 0.09}, "part_of_each_relaxation_energy_from_ions_beyond_the_cell_eV": 0.2, "states": [{"charge": 1, "net_spin_μB": 2, "structure_in_HSE06": "One Sc lies on a 4-fold site of Al, with 4 N at 2.01 to 2.86 Å and 1 C at 2.24 Å. One C lies on a 4-fold site of N, with 3 Al at 1.97 to 2.05 Å and 1 Sc at 2.24 Å. Those two atoms are 2.24 Å apart.", "relaxation_is_a_rough_one_from_an_extended_curve_in": "r²SCAN", "relaxation_energy_eV": {"HSE06": 0.66, "DD-r²SCAN": 0.75, "HISS": 0.84, "r²SCAN": 0.54}, "phonon_energy_meV": {"HSE06": 47, "DD-r²SCAN": 47, "HISS": 46, "r²SCAN": 47}, "Huang_Rhys_factor": {"HSE06": 12.0, "DD-r²SCAN": 13.0, "HISS": 16.0, "r²SCAN": 8.9}}, {"charge": 0, "net_spin_μB": 1, "structure_in_HSE06": "One Sc lies on a 4-fold site of Al, with 3 N at 2.04 Å and 1 C at 2.11 Å. One C lies on a 4-fold site of N, with 3 Al at 1.94 to 1.95 Å and 1 Sc at 2.11 Å. Those two atoms are 2.11 Å apart.", "relaxation_energy_eV": {"HSE06": 0.79, "DD-r²SCAN": 0.87, "HISS": 0.97, "r²SCAN": 0.65}, "phonon_energy_meV": {"HSE06": 55, "DD-r²SCAN": 54, "HISS": 54, "r²SCAN": 57}, "Huang_Rhys_factor": {"HSE06": 13.0, "DD-r²SCAN": 14.0, "HISS": 16.0, "r²SCAN": 9.6}}], "electron_capture": {"reaction": "C_N–Sc_Al(+1) + e⁻ → C_N–Sc_Al(0)", "centre": "attractive", "energy_released_eV": {"HSE06": 5.15, "DD-r²SCAN": 5.74, "HISS": 5.77, "r²SCAN": 4.92}, "barrier_rests_on_an_extended_curve_in": "HSE06, DD-r²SCAN, HISS and r²SCAN", "barrier_on_the_curves_eV": {"HSE06": "over 2.5", "DD-r²SCAN": "over 2.5", "HISS": "over 2.5", "r²SCAN": "over 2.5"}, "Marcus's_barrier_eV": {"HSE06": "over 2.5", "DD-r²SCAN": "over 2.5", "HISS": "over 2.5", "r²SCAN": "over 2.5"}, "emitted_light_eV": {"HSE06": 4.36, "DD-r²SCAN": 4.87, "HISS": 4.8, "r²SCAN": 4.27}, "its_width_at_0_K_eV": {"HSE06": 0.56, "DD-r²SCAN": 0.57, "HISS": 0.59, "r²SCAN": 0.53}, "absorbed_light_that_frees_the_carrier_eV": {"DD-r²SCAN": 6.49, "HISS": 6.61}, "doubts_on_the_cross_section": "In HSE06 the capture releases over three times its relaxation energy, where one vibration gives far too little, and other routes usually take over. The coupling along the line is very weak, as it is where symmetry forbids it, so other vibrations, or a band just past the edge, may carry the capture. An attractive centre often captures much faster through its hydrogen-like states.", "direct_multiphonon_cross_section_at_300_K_cm²": {"HSE06": "under 1e-24", "DD-r²SCAN": "under 1e-24", "HISS": "under 1e-24", "r²SCAN": "under 1e-24"}, "in_HSE06": {"coupling_eV_per_u½Å": 0.0005, "coupling_taken_at": "C_N–Sc_Al(0)", "Sommerfeld_factor_at_300_K": 11.0}}, "hole_capture": {"reaction": "C_N–Sc_Al(0) + h⁺ → C_N–Sc_Al(+1)", "centre": "neutral", "energy_released_eV": {"HSE06": 0.44, "DD-r²SCAN": 0.91, "HISS": 0.84, "r²SCAN": -0.01}, "barrier_rests_on_an_extended_curve_in": "DD-r²SCAN and r²SCAN", "barrier_on_the_curves_eV": {"HSE06": 0.02, "DD-r²SCAN": 0.01, "HISS": 0.0}, "Marcus's_barrier_eV": {"HSE06": 0.03, "DD-r²SCAN": 0.0, "HISS": 0.0, "r²SCAN": 0.15}, "emitted_light_eV": {"DD-r²SCAN": 0.16}, "absorbed_light_that_frees_the_carrier_eV": {"HSE06": 1.23, "DD-r²SCAN": 1.78, "HISS": 1.81, "r²SCAN": 0.64}, "doubts_on_the_cross_section": "The coupling along the line is very weak, as it is where symmetry forbids it, so other vibrations, or a band just past the edge, may carry the capture.", "direct_multiphonon_cross_section_at_300_K_cm²": {"HSE06": 6.9e-18, "DD-r²SCAN": 1.3e-17, "HISS": 1.7e-17, "r²SCAN": 3.4e-20}, "its_range_among_the_hybrids_in_decades": 0.4, "in_HSE06": {"coupling_eV_per_u½Å": 0.0016, "coupling_taken_at": "C_N–Sc_Al(+1)", "Sommerfeld_factor_at_300_K": 1.0, "coefficient_at_300_K_cm³_per_s": 6.4e-11, "cross_section_cm²": {"150 K": 1e-17, "450 K": 5.4e-18}, "its_activation_energy_near_300_K_eV": -0.02}}, "agreement_between_methods": {"the_level_lies": {"in the gap's lower half": "HSE06, DD-r²SCAN and HISS", "outside the gap": "r²SCAN"}, "the_lower_barrier_on_the_curves_is": {"the hole's": "HSE06, DD-r²SCAN, HISS and r²SCAN"}, "the_electron's_capture_is": {"inverted": "HSE06, DD-r²SCAN, HISS and r²SCAN"}, "the_hole's_capture_is": {"not inverted": "HSE06 and r²SCAN", "inverted": "DD-r²SCAN and HISS"}, "range_of_λ_among_the_hybrids_as_percent_of_its_mean": 22}, "atoms_in_HSE06": {"orbital_that_takes_the_carrier": "By Löwdin's projections at x = 0.5 and one k-point, which can make like atoms differ, it has 49% on C1 (mostly p), 7% on N6 (mostly p) and 7% on N7 (mostly p), and 5% on the half of the atoms that is furthest from the defect.", "bonds_and_near_distances_that_change_most_Å_from_+1_to_0": ["N4–Sc1 2.857 → 3.010", "Sc1–C1 2.243 → 2.113", "Al3–C1 2.054 → 1.945", "Al2–C1 2.041 → 1.945", "Al3–N9 1.842 → 1.883", "N8–Al2 1.843 → 1.883"], "columns": "atom | place at x = 0, in Å from the defect's middle | move to x = 1, in Å | moments at x = 0 and 1, in μB | Bader charges likewise", "nearest_atoms": ["Sc1 | 0.00 -0.03 -1.12 | 0.00 -0.01 0.13 | 0.16 0.16 | 1.91 1.89", "C1 | 0.00 0.03 1.12 | -0.01 -0.06 0.00 | 1.05 0.54 | -1.79 -2.29", "Al1 | -0.01 1.95 1.55 | 0.00 -0.08 -0.03 | 0.06 0.04 | 2.46 2.46", "N1 | 1.68 -1.02 -1.61 | 0.00 0.01 0.01 | 0.00 0.00 | -2.32 -2.34", "N2 | -1.69 -1.02 -1.61 | 0.00 0.01 0.01 | 0.00 0.00 | -2.32 -2.34", "N3 | -0.01 1.93 -1.62 | 0.00 -0.02 0.01 | 0.00 0.00 | -2.33 -2.34", "Al2 | 1.67 -1.07 1.56 | -0.03 0.08 -0.04 | 0.10 0.04 | 2.45 2.46", "Al3 | -1.68 -1.06 1.56 | 0.03 0.07 -0.04 | 0.10 0.04 | 2.45 2.46", "N4 | 0.00 -0.03 -3.98 | 0.00 0.00 -0.03 | 0.01 0.00 | -2.47 -2.48", "N5 | -1.56 -0.94 3.42 | -0.02 0.00 0.01 | 0.07 0.04 | -2.44 -2.46", "N6 | 3.09 -0.04 0.91 | 0.05 0.00 0.00 | 0.07 0.00 | -2.44 -2.49", "N7 | -3.10 -0.04 0.91 | -0.05 0.00 0.00 | 0.06 0.00 | -2.44 -2.49", "N8 | 1.57 -2.79 0.91 | 0.01 0.02 0.01 | 0.01 0.00 | -2.48 -2.49", "N9 | -1.57 -2.78 0.91 | -0.01 0.01 0.01 | 0.01 0.00 | -2.48 -2.49"]}, "curves_in_HSE06": {"columns": "x | Q in u½Å | the cell's energy in eV above its own minimum, of C_N–Sc_Al(+1) | of C_N–Sc_Al(0). Brackets mark a point that the curve leaves out, as one charge's electrons are changing their state there or before it, and a dash one that wasn't obtained.", "points": ["-2.45 | -3.25 | 2.588 | (5.947)", "-1.77 | -2.36 | 1.390 | 4.065", "-1.14 | -1.52 | 0.592 | 2.531", "-0.55 | -0.73 | 0.137 | 1.367", "0.00 | 0.00 | 0.000 | 0.593", "0.25 | 0.33 | 0.029 | 0.339", "0.50 | 0.66 | 0.118 | 0.153", "0.75 | 1.00 | 0.264 | 0.039", "1.00 | 1.33 | 0.465 | 0.000", "1.48 | 1.96 | (0.881) | 0.148", "1.96 | 2.60 | – | 0.612", "2.43 | 3.23 | – | 1.412", "2.92 | 3.88 | – | 2.613"]}, "host_crystal": {"primitive_cell_Å": ["3.1071 0.0000 0.0000", "-1.5536 2.6908 0.0000", "0.0000 0.0000 4.9789"], "supercell_matrix": [[-4, 0, 0], [1, -2, 2], [2, 5, 0]], "nearest_image_Å": 12.4, "means_over_directions_in_r²SCAN": {"optical_permittivity": 4.24, "static_permittivity": 8.23, "mean_longitudinal_optical_phonon_meV": 113}, "masses_of_one_band_and_valley_in_HSE06": {"electron": {"density_of_states": 0.3, "harmonic_mean": 0.3}, "hole": {"density_of_states": 1.6, "harmonic_mean": 0.64}}}, "notes_on_the_results": {"notes_with_values_in_HSE06_unless_they_name_another_method": ["This C_N–Sc_Al(+1) lies 0.06 eV above the lowest that was found at that charge. The level between the two charges' lowest states is at 0.50 eV from the valence band's edge.", "When the lowest C_N–Sc_Al(+1) was given an electron, it relaxed to a state 0.08 eV above the lowest C_N–Sc_Al(0).", "In r²SCAN the level lies outside the gap, so one of the two charges would give up its carrier to a band."]}, "run_times": ["HSE06 relaxation and search for lower electronic states in our DFT code, 4 runs (160 atoms): 20 to 38 s each on one H100.", "HSE06 in our DFT code: both charges' relaxations, the points of both curves, and the searches for lower electronic states (160 atoms): 211 s on one H100.", "HSE06 relaxation of the perfect supercell, and band edges in the primitive cell, in our DFT code (160 atoms): 16 s on one H200.", "HSE06 electron–phonon couplings with the band edges in our DFT code (160 atoms): 139 s on one H100.", "DD-r²SCAN in our DFT code: both charges' relaxations, the points of both curves, and the searches for lower electronic states (160 atoms): 271 s on one H100.", "DD-r²SCAN relaxation of the perfect supercell, and band edges in the primitive cell, in our DFT code (160 atoms): 17 s on one H200.", "HISS in our DFT code: both charges' relaxations, the points of both curves, and the searches for lower electronic states (160 atoms): 301 s on one H100.", "HISS relaxation of the perfect supercell, and band edges in the primitive cell, in our DFT code (160 atoms): 34 s on one H200.", "r²SCAN in our DFT code: both charges' relaxations, the points of both curves, and the searches for lower electronic states (160 atoms): 529 s on 32 vCPUs (Intel Xeon 6975P-C).", "r²SCAN relaxation of the perfect supercell, and band edges in the primitive cell, in our DFT code (160 atoms): 12 s on one H200."]}